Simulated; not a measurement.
{"material": "amorphous SiO₂/largely crystalline HfO₂ with an oxide layer of 75% Sr and 25% V", "family": "dipole layers between amorphous silica and largely crystalline hafnia", "design": {"dopant": "V", "codopant": "Sr", "share": 75}, "added_cations_1e14_per_cm2": {"Sr": 5.44, "V": 1.81}, "method": "Learned potentials made this structure. NEP89 quenched the two films, and PET-MAD relaxed them, and then, with every mass set to 25 u, melted the middle of the stack at 5000 K, held it at 3200 K for 4.5 ps, cooled it to 1400 K in 9 ps and then to 100 K, and relaxed it. r²SCAN at 500 eV (PAW, Γ point, dipole correction) then relaxed it for up to 12 steps, towards 0.12 eV/Å. Atoms tagged 0 stayed where the potentials put them, and those tagged 2 moved as one body. The undoped stacks' and crystalline oxides' values were calculated beforehand in the DFT code, with the same PAW files. A threshold shift is the vacuum step of a blank, which is the same stack with a layer of HfO₂, less this stack's.", "check_against_measurements": "This method missed its check: for six elements, differences between mean shifts were 0.32 V off, where 0.25 was allowed and predicting no change gives 0.44. That supports a large change's direction, and not its size. The other quantities are unchecked. Measured with Sr alone, in other stacks: the most negative of five caps of unknown dose (Kirsch et al., Applied Physics Letters, 2008), whose shifts were 0.25 to 0.6 V in size (Sivasubramani et al., VLSI Symposium 2007). No measured shift was compared for V.", "limits": "There is no silicon channel, gate metal or fixed charge, and the layer was put at the interface by hand. The potentials have no explicit long-range electrostatics. PET-MAD's energies favour large dipoles more than r²SCAN's do, so it probably exaggerates differences between layers. The slab's free faces can set its gap. The melt's height is fixed by an assumed volume for each oxide, which the added thickness mostly repeats.", "note": "This is one small glass. Its step scatters from glass to glass by 0.6 to 1.2 V, depending on the layer, so only the mean of many is a prediction. A state's shares are as the DFT code divides it among the atoms, and another division would give other shares.", "zero_of_the_shifts": "The blank only adds HfO₂ to HfO₂, which should shift nothing, yet its vacuum step lies 0.26 ± 0.05 V from that of the stack with no layer, for an unknown cause. So the zero of these shifts is unsure by about that much, and those from the blank were mostly more negative than the measured ones.", "threshold_shift_of_all_cells_V": {"mean": -0.966, "standard_error": 0.083, "cells": 128, "mean_from_the_stack_with_no_layer": -0.702}, "r2SCAN": {"vacuum_step_hafnia_less_silica_eV": -0.899, "slab_gap_eV": 1.949, "highest_filled_state_shares": {"O": 0.95, "Si": 0.04, "Hf": 0.0, "V": 0.0, "Sr": 0.01}, "lowest_empty_state_shares": {"O": 0.29, "Si": 0.0, "Hf": 0.03, "V": 0.68, "Sr": 0.0}, "threshold_shift_V": -0.72, "largest_force_left_eV_per_angstrom": 0.058, "dopants": {"Sr": {"effective_coordination_number": 5.49, "oxygen_bond_angstrom": 2.51, "share_of_its_oxygens_on_Si": 0.45, "share_of_its_oxygens_on_Hf": 0.81}, "V": {"effective_coordination_number": 3.87, "oxygen_bond_angstrom": 1.755, "share_of_its_oxygens_on_Si": 0.0, "share_of_its_oxygens_on_Hf": 0.89}}, "Si_O_Si_bridges": 40, "oxygens_on_one_Si": 16, "O_O_bonds": 0}, "structure_from_the_learned_potentials": {"cell_angstrom": [10.5, 10.5, 30.0], "elements": "O O O O O O Si Si O Si Si O Si Si O O O Si O O O O O Si O Si O O O O O O Si O O Si Si Si O Si O O O O Si O O O Si O O Si Si Si O Si O O O Si O Si O O O Si O O O Si O O O Hf O Hf O O Hf O O O O O Hf Hf O O O O O O Hf O Hf O O O O Hf O O O O O O Hf Hf Hf Hf O O Hf O O O Hf Hf O O O Hf O O O Hf Hf Hf O Hf O O O Hf Hf O O Hf O O O O O Hf O O V Sr O Sr O O O O O Sr Sr Sr O O Sr V O", "tags": "0100101101011100000011111000011001011101100101010000111000100011111111112112211222121222121121121111222111121211222221222121222221211211121121111111111111111111111", "positions_angstrom": [[6.141, 8.973, 7.788], [4.977, 1.192, 13.816], [9.391, 1.949, 9.548], [10.166, 5.298, 6.742], [0.706, 7.778, 10.44], [6.963, 2.756, 8.9], [8.352, 3.195, 9.673], [8.681, 2.054, 12.368], [1.742, 6.793, 5.97], [4.815, 8.971, 10.956], [8.683, 5.002, 7.348], [8.62, 0.607, 11.559], [3.258, 5.187, 15.735], [8.564, 10.339, 17.05], [5.403, 3.307, 6.942], [3.148, 7.397, 8.146], [1.824, 9.548, 8.471], [3.17, 6.574, 6.742], [3.683, 3.306, 8.92], [4.172, 9.455, 9.537], [7.848, 7.033, 15.771], [3.962, 4.874, 14.35], [8.938, 6.362, 10.991], [3.476, 3.256, 10.543], [4.642, 7.265, 10.846], [0.199, 6.823, 6.492], [8.494, 9.266, 7.064], [4.538, 7.1, 6.013], [6.724, 8.22, 5.492], [4.3, 2.1, 11.326], [2.407, 1.544, 13.025], [7.877, 6.436, 7.126], [0.592, 8.653, 9.058], [1.936, 3.194, 11.077], [10.077, 9.801, 9.541], [9.019, 0.429, 10.004], [10.051, 7.398, 11.556], [7.439, 8.713, 12.454], [7.638, 0.006, 9.302], [7.815, 5.869, 12.077], [9.885, 9.354, 17.009], [3.407, 5.007, 6.993], [8.854, 4.558, 8.921], [4.756, 7.696, 19.381], [5.357, 8.448, 6.431], [6.796, 4.731, 16.657], [4.016, 9.436, 6.773], [1.154, 4.097, 13.422], [8.147, 7.855, 6.282], [7.968, 3.675, 6.662], [6.979, 1.038, 6.954], [7.304, 10.127, 7.775], [3.952, 1.049, 12.578], [5.205, 5.763, 10.417], [4.736, 9.423, 15.638], [4.506, 4.257, 7.909], [0.11, 7.644, 7.894], [5.345, 5.358, 8.822], [9.109, 8.657, 12.111], [3.329, 9.028, 8.221], [9.567, 7.525, 5.514], [6.842, 2.643, 7.29], [8.239, 3.262, 11.284], [8.492, 5.06, 13.296], [6.405, 9.121, 11.241], [3.583, 8.332, 15.144], [4.032, 4.756, 10.993], [7.706, 2.074, 13.599], [6.549, 5.303, 11.186], [1.323, 2.737, 12.568], [7.21, 9.589, 13.748], [4.034, 10.021, 11.953], [10.391, 3.568, 24.506], [10.298, 5.397, 14.396], [6.746, 10.348, 20.836], [10.389, 10.258, 22.98], [5.14, 9.14, 22.693], [6.961, 2.214, 19.785], [5.556, 6.191, 20.33], [5.139, 6.418, 22.494], [5.14, 3.888, 22.684], [6.888, 3.568, 24.503], [3.725, 4.167, 16.906], [8.639, 9.143, 22.688], [5.125, 1.118, 20.266], [6.889, 5.006, 22.974], [10.392, 6.374, 24.446], [10.387, 1.124, 24.457], [3.249, 0.436, 20.814], [1.639, 9.138, 22.689], [10.414, 0.124, 20.791], [9.815, 6.517, 17.995], [1.639, 7.666, 24.077], [2.04, 5.794, 18.384], [3.358, 4.362, 18.936], [8.64, 3.893, 22.692], [5.103, 10.295, 18.852], [7.084, 9.661, 17.199], [1.583, 5.199, 15.787], [0.13, 9.506, 18.904], [5.147, 1.167, 22.496], [8.64, 6.42, 22.491], [3.386, 8.814, 24.508], [4.45, 2.457, 18.924], [9.78, 5.129, 20.542], [8.961, 0.89, 18.262], [6.359, 0.276, 15.134], [1.64, 2.419, 24.082], [6.258, 3.227, 17.956], [5.139, 7.667, 24.08], [9.627, 2.547, 20.426], [2.126, 8.928, 15.672], [10.392, 5.004, 22.974], [3.39, 6.371, 24.45], [1.644, 6.415, 22.492], [10.388, 8.815, 24.504], [3.389, 10.252, 22.979], [8.887, 7.059, 19.952], [6.889, 6.374, 24.448], [6.89, 8.816, 24.506], [8.641, 1.173, 22.496], [8.468, 0.771, 20.229], [1.641, 3.886, 22.688], [8.292, 4.042, 18.613], [3.391, 3.565, 24.505], [3.39, 5.004, 22.975], [8.639, 7.67, 24.076], [5.141, 2.42, 24.078], [3.392, 1.123, 24.449], [6.46, 8.798, 19.042], [1.636, 1.166, 22.499], [7.02, 7.591, 20.724], [0.08, 7.977, 20.298], [6.89, 10.258, 22.981], [1.3, 7.153, 16.869], [8.555, 9.191, 19.428], [1.841, 3.236, 19.625], [8.64, 2.42, 24.083], [1.316, 0.66, 18.654], [7.127, 4.834, 20.896], [6.894, 1.126, 24.457], [1.756, 8.556, 18.271], [3.421, 6.864, 16.115], [1.52, 1.484, 20.41], [3.668, 7.906, 13.642], [0.056, 7.167, 15.293], [8.1, 5.969, 16.899], [10.216, 9.4, 14.516], [3.645, 5.302, 20.79], [2.383, 7.404, 20.311], [5.377, 4.832, 18.886], [9.324, 4.782, 16.015], [7.119, 7.162, 12.777], [0.356, 6.754, 12.772], [7.357, 6.857, 18.422], [6.228, 3.766, 14.437], [2.736, 6.108, 12.602], [0.224, 4.11, 17.861], [10.333, 2.088, 12.584], [6.078, 1.946, 16.4], [3.257, 0.037, 17.33], [8.568, 3.925, 20.274], [8.452, 0.472, 15.586]]}, "structure_after_r2SCAN": {"cell_angstrom": [10.5, 10.5, 30.0], "elements": "O O O O O O Si Si O Si Si O Si Si O O O Si O O O O O Si O Si O O O O O O Si O O Si Si Si O Si O O O O Si O O O Si O O Si Si Si O Si O O O Si O Si O O O Si O O O Si O O O Hf O Hf O O Hf O O O O O Hf Hf O O O O O O Hf O Hf O O O O Hf O O O O O O Hf Hf Hf Hf O O Hf O O O Hf Hf O O O Hf O O O Hf Hf Hf O Hf O O O Hf Hf O O Hf O O O O O Hf O O V Sr O Sr O O O O O Sr Sr Sr O O Sr V O", "tags": "0100101101011100000011111000011001011101100101010000111000100011111111112112211222121222121121121111222111121211222221222121222221211211121121111111111111111111111", "positions_angstrom": [[6.141, 8.973, 7.788], [4.971, 1.235, 13.75], [9.391, 1.949, 9.548], [10.166, 5.298, 6.742], [0.739, 7.771, 10.425], [6.963, 2.756, 8.9], [8.351, 3.195, 9.668], [8.678, 2.064, 12.342], [1.742, 6.793, 5.97], [4.737, 8.988, 11.01], [8.683, 5.002, 7.348], [8.651, 0.621, 11.552], [3.59, 5.258, 15.506], [8.702, 10.642, 16.926], [5.403, 3.307, 6.942], [3.148, 7.397, 8.146], [1.824, 9.548, 8.471], [3.17, 6.574, 6.742], [3.683, 3.306, 8.92], [4.172, 9.455, 9.537], [8.108, 7.296, 15.687], [4.22, 4.902, 14.099], [9.01, 6.319, 10.965], [3.453, 3.292, 10.53], [4.63, 7.278, 10.795], [0.199, 6.823, 6.492], [8.494, 9.266, 7.064], [4.538, 7.1, 6.013], [6.724, 8.22, 5.492], [4.285, 2.141, 11.293], [2.391, 1.642, 13.013], [7.877, 6.436, 7.126], [0.592, 8.653, 9.058], [1.898, 3.213, 11.015], [10.077, 9.801, 9.541], [9.023, 0.429, 9.997], [10.053, 7.43, 11.511], [7.428, 8.748, 12.393], [7.638, 0.006, 9.302], [7.856, 5.886, 12.045], [9.96, 9.592, 16.879], [3.407, 5.007, 6.993], [8.854, 4.558, 8.921], [4.796, 7.967, 19.23], [5.357, 8.448, 6.431], [6.919, 4.984, 16.535], [4.016, 9.436, 6.773], [1.168, 4.195, 13.323], [8.147, 7.855, 6.282], [7.968, 3.675, 6.662], [6.979, 1.038, 6.954], [7.304, 10.127, 7.775], [3.918, 1.117, 12.547], [5.201, 5.778, 10.413], [5.107, 9.531, 15.476], [4.506, 4.257, 7.909], [0.11, 7.644, 7.894], [5.345, 5.358, 8.822], [9.058, 8.68, 11.919], [3.329, 9.028, 8.221], [9.567, 7.525, 5.514], [6.842, 2.643, 7.29], [8.218, 3.271, 11.278], [8.56, 5.11, 13.275], [6.324, 9.197, 11.284], [4.09, 8.396, 14.906], [4.007, 4.791, 10.979], [7.621, 2.027, 13.519], [6.562, 5.335, 11.178], [1.305, 2.804, 12.523], [7.411, 9.632, 13.706], [3.898, 10.093, 11.911], [10.474, 3.786, 24.318], [10.429, 5.517, 14.396], [6.829, 10.568, 20.649], [10.473, 10.476, 22.792], [5.223, 9.358, 22.505], [7.075, 2.443, 19.687], [5.635, 6.456, 20.13], [5.222, 6.636, 22.306], [5.224, 4.106, 22.496], [6.971, 3.786, 24.315], [3.985, 4.268, 16.717], [8.723, 9.361, 22.5], [5.217, 1.328, 20.097], [6.973, 5.224, 22.786], [10.475, 6.592, 24.258], [10.471, 1.342, 24.269], [3.348, 0.644, 20.65], [1.722, 9.356, 22.501], [10.522, 0.302, 20.61], [9.623, 6.584, 18.04], [1.722, 7.884, 23.89], [2.224, 5.973, 18.121], [3.5, 4.534, 18.755], [8.724, 4.111, 22.504], [5.18, 10.546, 18.652], [7.227, 9.977, 17.072], [1.938, 5.418, 15.464], [0.243, 9.651, 18.728], [5.231, 1.385, 22.308], [8.723, 6.638, 22.303], [3.47, 9.032, 24.32], [4.587, 2.683, 18.774], [9.887, 5.305, 20.43], [9.109, 1.183, 18.124], [6.569, 0.539, 14.958], [1.723, 2.637, 23.894], [6.38, 3.452, 17.821], [5.222, 7.885, 23.892], [9.776, 2.749, 20.269], [2.6, 8.935, 15.406], [10.475, 5.222, 22.786], [3.474, 6.589, 24.262], [1.727, 6.633, 22.304], [10.471, 9.033, 24.317], [3.473, 10.47, 22.792], [8.903, 7.268, 19.895], [6.972, 6.592, 24.261], [6.973, 9.034, 24.318], [8.724, 1.391, 22.309], [8.58, 0.979, 20.07], [1.725, 4.104, 22.5], [8.367, 4.223, 18.511], [3.474, 3.783, 24.317], [3.474, 5.222, 22.787], [8.722, 7.888, 23.888], [5.224, 2.638, 23.891], [3.476, 1.341, 24.261], [6.535, 9.06, 18.877], [1.719, 1.384, 22.311], [7.05, 7.876, 20.602], [0.154, 8.131, 20.118], [6.973, 10.476, 22.793], [1.852, 7.353, 16.552], [8.65, 9.417, 19.276], [1.968, 3.415, 19.427], [8.723, 2.638, 23.895], [1.474, 0.788, 18.486], [7.233, 5.121, 20.716], [6.977, 1.344, 24.269], [1.866, 8.711, 18.035], [3.926, 6.918, 15.871], [1.609, 1.664, 20.214], [4.189, 7.94, 13.403], [0.284, 7.266, 15.387], [8.178, 6.227, 16.875], [9.865, 9.249, 14.438], [3.729, 5.504, 20.589], [2.455, 7.58, 20.122], [5.485, 5.057, 18.722], [9.464, 4.929, 15.967], [7.172, 7.192, 12.73], [0.334, 6.953, 12.822], [7.271, 7.115, 18.306], [6.449, 3.969, 14.35], [2.8, 6.227, 12.59], [0.28, 4.385, 17.866], [10.306, 2.173, 12.595], [6.271, 2.185, 16.254], [3.4, 0.185, 17.066], [8.66, 4.105, 20.165], [8.64, 0.729, 15.441]]}, "run_times": ["melt and quench of 2 cells with the learned potential PET-MAD, 64 runs (163 atoms): 2,560 to 5,248 s each on 4 vCPUs (AMD EPYC, Intel Xeon).", "r²SCAN relaxation, 128 runs (163 atoms): 107 to 1,574 s each on 16 vCPUs (AMD EPYC, Intel Xeon).", "HSE06 single point, 4 runs (163 atoms): 439 to 1,027 s each on 16 vCPUs (AMD EPYC, Intel Xeon)."]}